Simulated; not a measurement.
{"step": "Cu(acac)* + H* → Cu* + Hacac*", "abbreviations": {"Hacac": "acetylacetone (enol), C5H8O2", "acac": "acetylacetonate, C5H7O2"}, "face": "η₂-CuAl(001)", "about": "Part of a network of reactions for the thermal atomic layer deposition of CuAl on itself. The slab was cut from the crystal at rev-vdW-DF2's lattice (a = 12.064, b = 4.085, c = 6.914 Å), and is 11.3 Å thick, with its lowest 70% of atoms held and Al and Cu outermost. That cell is monoclinic, with β = 124.9°. In rev-vdW-DF2 it had the lowest surface energy of 43 endings of 6 low-index faces that aren't polar, each in its smallest cell, at chemical potentials midway between those of the film's equilibria with its two neighbouring solids. In rev-vdW-DF2's tests of this slab with Cl, CO and an adatom, a finer k-mesh than the energies' moved an energy of adsorption by up to 0.02 eV (1.6%), a wider cell (where the site was the same) by 0.01 eV (1.1%), and more held layers by 0.05 eV (3.6%), where the percentages are of those energies' mean size. The film is taken to be this form of the crystal, though it may grow in another, or be amorphous.", "method": "Plane-wave PAW DFT in our DFT code. rev-vdW-DF2 made the structures and vibrations, from starts that learned potentials proposed, and r²SCAN+rVV10, optB88-vdW and RPBE are single points on those structures. optB88-vdW is close kin to rev-vdW-DF2, so their agreement shows little, and RPBE has no dispersion, so it binds large fragments too weakly. A star marks what is adsorbed. Each fragment is alone in its cell on a clean face, where a film that grows is crowded and rough. Energies are electronic, with no zero-point energy unless they say so. The slab is Al60Cu55, with its lowest 80 atoms held, in a cell of 1.23 nm² by 30 Å, with a dipole correction. Its k-mesh is 2×2 shifted for structures and 3×3 shifted for energies, which are extrapolated from a Gaussian smearing of 0.2 eV. Each energy had a search for lower electronic states. rev-vdW-DF2's also tested for a magnet, and the other methods have spin only where it found one. Wavenumbers are with the slab held still, so by the reduced mass the stretch of a bond to one of its atoms is too low, by up to about half where that atom is much the lighter. Reactants and products are each at their lowest found, and apart, from runs that aren't among those timed here. Atoms count as bonded within 1.22 times the sum of their covalent radii plus 0.1 Å, and hollows of different stacking aren't told apart.", "search": "The learned potential PET-MAD began 32 scans, and refined the lowest, which it also tried at 24 other places. Another learned potential climbed from 32 copies of the lowest tops. DFT tried 3 of the lowest paths, and a lower one may exist. Moves between sites and conformers are taken to be faster than the step. One calculator jumped between all these structures, which is the likely cause of any warning on its trajectory's energy.", "known_errors": ["Against 15 barriers of small molecules on Ru, Rh, Ir and NiAl, derived from measurements (three are those of functionals that match molecular beams, one of them RPBE), the mean absolute error was 0.41 eV (46% of the mean size) in rev-vdW-DF2, 0.50 (55%) in r²SCAN+rVV10, 0.35 (39%) in optB88-vdW and 0.16 (18%) in RPBE. On average rev-vdW-DF2 put the 7 from the gas 0.56 eV (77%) too low, the 5 splittings on the surface 0.29 eV (31%) too low and the 3 recombinations 0.28 eV (22%) too high. In rev-vdW-DF2, 29 differences between them of over 0.2 eV (0.87 on average) were 58% off, and 86% had the right sign. So rev-vdW-DF2 missed our pass mark (0.2 eV and 25%, with differences under 50% off and 85% right in sign). RPBE met it. Trends between faces are barely tested. No measured case had a halogen, a precursor or a large ligand, or was on Mo or a silicide.", "In all 26 whole reactions that were checked against tabulated enthalpies (of metal halides, carbonyls and RuO₄), all four methods put the way from the gaseous precursor to the film too far uphill, by a mean 1.6 to 1.9 eV a molecule (47% to 57% of the mean size). Their spread doesn't show this error, and how it's shared among the steps is unknown.", "A random 162 steps were searched again on PET-MAD alone, about three times as hard and from another seed. In rev-vdW-DF2 its top was over 0.1 eV lower (about 14% of a typical barrier) in 24, and that much higher in 11. Only 10 of the lower ones were converged saddles that lead to the products, and those were at most 0.5 eV lower.", "As a test of the program alone, VASP made r²SCAN+rVV10 single points on the same structures for 1099 steps of smaller fragments without spin. Its barriers differed from our DFT code's by a mean 0.004 eV (0.6% of their mean size), and by at most 0.03."], "outcome": "The top is a saddle that was converged on DFT's forces, with a negative curvature along its mode. DFT relaxations from its two sides gave the structures before and after it. Those could stop at 0.05 eV/Å, so either may be a shelf and no true minimum. It's the highest point of a path of several stages, not all of which DFT followed.", "top_above_the_reactants_eV": {"rev-vdW-DF2": 1.6, "r²SCAN+rVV10": 1.57, "optB88-vdW": 1.76, "RPBE": 1.7, "range": "0.19 eV, 11% of their mean size (0.19 eV without RPBE)"}, "reaction_energy_eV": {"rev-vdW-DF2": 0.26, "r²SCAN+rVV10": 0.43, "optB88-vdW": 0.35, "RPBE": 0.16, "range": "0.27 eV, 90% of their mean size (0.17 eV without RPBE)", "signs": "agree"}, "rates": {"about": "By transition-state theory, at kT/h over the highest in free energy of the top and the two sides, with no tunnelling, diffusion or count of equivalent paths. Where two fragments meet, a constant is per site, and is to be multiplied by both coverages. The adsorbate's atoms vibrate harmonically on a rigid slab, with imaginary modes and those under 50 cm⁻¹ raised to that, which understates the entropy of what is loosely bound.", "°C": [200, 300, 400], "forward": {"rev-vdW-DF2_zero_point_change_to_the_top_eV": -0.05, "rev-vdW-DF2_prefactor_over_the_top_at_300_°C_per_s": "6.2e+12", "log10_rate_constant_per_s": {"rev-vdW-DF2": [-3.7, -0.8, 1.2], "r²SCAN+rVV10": [-3.4, -0.6, 1.4], "optB88-vdW": [-5.5, -2.3, 0.0], "RPBE": [-4.8, -1.7, 0.5], "range": [2.1, 1.7, 1.4], "range_without_RPBE": [2.1, 1.7, 1.4]}}, "backward": {"rev-vdW-DF2_zero_point_change_to_the_top_eV": -0.18, "rev-vdW-DF2_prefactor_over_the_top_at_300_°C_per_s": "8.8e+12", "log10_rate_constant_per_s": {"rev-vdW-DF2": [0.6, 2.8, 4.4], "r²SCAN+rVV10": [2.7, 4.5, 5.8], "optB88-vdW": [-0.2, 2.2, 3.8], "RPBE": [-1.6, 1.0, 2.8], "range": [4.3, 3.5, 3.0], "range_without_RPBE": [2.9, 2.3, 2.0]}}}, "in_rev-vdW-DF2": {"apart": {"Cu(acac)*": "Cu to 3 Al and 2 Cu; C to 1 Al; O to 1 Al (×2)", "H*": "H to 1 Al", "Cu*": "Cu to 3 Al and 2 Cu", "Hacac*": "O to 1 Al (×2); C to 1 Al"}, "along_the_path": {"before": {"eV_against_the_top_on_the_structures_mesh": -0.99, "parting_Cu1–O7_Å": 2.04, "forming_O15–H16_Å": 2.66, "bonded": "Cu to 3 Al and 2 Cu; O to 1 Al (×2); C to 1 Al; H to 1 Al and 2 Cu"}, "top": {"eV_against_the_top_on_the_structures_mesh": 0.0, "parting_Cu1–O7_Å": 2.08, "forming_O15–H16_Å": 1.33, "bonded": "Cu to 3 Al and 2 Cu; O to 1 Al (×2); C to 1 Al; H to 1 Cu"}, "after": {"eV_against_the_top_on_the_structures_mesh": -0.9, "parting_Cu1–O7_Å": 2.02, "forming_O15–H16_Å": 0.98, "bonded": "Cu to 3 Al and 2 Cu; O to 1 Al (×2); C to 1 Al"}}, "at_the_top": {"bonds_to_the_slab_Å": {"Cu1–Al(s)": [2.43, 2.76, 2.81], "Cu1–Cu(s)": [2.48, 2.58], "O7–Al(s)": [1.84], "C10–Al(s)": [2.14], "O15–Al(s)": [1.84], "H16–Cu(s)": [1.75]}, "own_bonds_Å": {"C2–C6": 1.5, "Cu1–O7": 2.08, "C6–O7": 1.39, "C6–C8": 1.36, "C8–C10": 1.49, "C10–C11": 1.52, "C10–O15": 1.47}, "bader_charge_e": -2.07, "bader_charges_e": {"Cu1": -0.06, "C2": 0.04, "C6": 0.46, "O7": -1.32, "C8": -0.06, "C10": -0.09, "C11": 0.03, "O15": -1.22}, "work_function_eV": {"clean": 4.09, "with_it": 3.86}, "d_band_centre_of_the_bonded_atoms_when_clean_eV": -3.7, "largest_move_of_a_slab_atom_Å": 0.52, "wavenumbers_cm-1": "1047i 81 95 104 114 135 152 183 201 206 235 245 276 324 377 386 447 475 513 577 671 790 810 839 858 924 963 1008 1014 1032 1073 1145 1162 1288 1345 1356 1409 1416 1427 1437 1578 2905 2907 2964 2965 2997 3030 3057", "structure_Å": "Cu1 0.00 0.00 1.36; C2 2.25 2.97 3.53; H3 2.10 3.88 2.91; H4 3.16 3.09 4.12; H5 1.38 2.91 4.20; C6 2.30 1.76 2.65; O7 1.16 1.65 1.87; C8 3.36 0.90 2.65; H9 4.18 1.19 3.31; C10 3.55 -0.41 1.97; C11 3.98 -1.50 2.94; H12 4.08 -2.47 2.42; H13 4.95 -1.25 3.38; H14 3.25 -1.62 3.75; O15 2.24 -0.75 1.39; H16 2.33 0.09 0.37; Cu(s) 0.19 0.01 -1.22; Al(s) 1.36 2.11 0.09; Cu(s) -0.92 -1.88 0.03; Al(s) 1.59 -1.84 0.06; Al(s) -2.03 0.38 0.08; Al(s) 4.78 -0.13 0.24; Cu(s) 2.75 0.42 -1.30"}}, "run_times": ["a search for a fragment's poses with the learned potential PET-MAD (130 atoms): 1,705 s on 16 vCPUs (AMD EPYC).", "a search for a step's saddles with the learned potential PET-MAD (131 atoms): 3,443 s on 16 vCPUs (AMD EPYC).", "rev-vdW-DF2 search for a saddle and its ends in our DFT code, with the learned potential PET-MAD choosing the steps, 2 runs (131 atoms): 1,343 to 1,674 s each on 16 vCPUs (AMD EPYC, Intel Xeon).", "rev-vdW-DF2 relaxation of a slab in our DFT code (115 atoms): 109 s on 16 vCPUs (Intel Xeon).", "rev-vdW-DF2 single point on a slab in our DFT code, with a search for lower electronic states, 3 runs (115 to 131 atoms): 36 to 830 s each on 16 vCPUs (AMD EPYC, Intel Xeon).", "r²SCAN+rVV10 single point on a slab in our DFT code, with a search for lower electronic states, 2 runs (115 to 131 atoms): 227 to 228 s each on 16 vCPUs (AMD EPYC).", "optB88-vdW single point on a slab in our DFT code, with a search for lower electronic states, 2 runs (115 to 131 atoms): 135 to 162 s each on 16 vCPUs (Intel Xeon).", "RPBE single point on a slab in our DFT code, with a search for lower electronic states, 2 runs (115 to 131 atoms): 81 to 85 s each on 16 vCPUs (AMD EPYC, Intel Xeon).", "searches for saddles and their ends with a learned potential, and not DFT (131 atoms): 27 s on one shared H100.", "rev-vdW-DF2 force constants of an adsorbate by finite differences in our DFT code, 3 runs (131 atoms): 776 to 1,436 s each on 16 vCPUs (AMD EPYC, Intel Xeon)."]}